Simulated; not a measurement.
{"formula": "Sc6AuSb2", "space_group": "P-62m", "property": "magnetic moments under pressure", "method": {"name": "r²SCAN, from cells of slightly less and more volume with the shape and atoms relaxed, at 0 K", "program": "dft", "known_error": "In our tests of r²SCAN on three strongly magnetic metals, the net moment's fall with pressure was within 12% of the measured one in two of them, but three times too small in YFe₂, and in 29 crystals whose d ln m/d ln V was 1 or more, another meta-GGA found no magnetic order in half, and typically differed by a factor of two in the rest."}, "notes": ["The values leave out spin–orbit coupling.", "The remaining notes are on the crystal's structure and ground state.", "r²SCAN can give a metal moments that are too large, or that the real one lacks, and can choose the wrong order."], "values": {"log_moment_slope_with_log_volume": 0.47, "hydrostatic_bulk_modulus_GPa": 78.1}, "structure": {"cell": {"a": 7.715, "c": 4.015}, "sites": [["Sc", "3f", 0.4037, 0, 0], ["Sc", "3g", 0.7542, 0, 0.5], ["Au", "1a", 0, 0, 0], ["Sb", "2d", "1/3", "2/3", 0.5]], "relaxed_in": "r²SCAN", "starting_structure": "a calculated one from the Alexandria database"}, "ground_state": {"method": "r²SCAN", "program": "dft", "energy_above_hull_meV_per_atom": 35, "magnetic_order": "ferromagnetic"}, "notes_on_the_results": {"notes": ["With 2% less and more volume (steps of 0.02 in ln V), and the shape and atoms relaxed, in the same magnetic order, the pressure changes by +1.62 and −1.50 GPa, which is a bulk modulus of 78.1 GPa. Each 1% of volume changes a by 0.27% and c by 0.45%.", "The integral of the spin density's size, which is 0.63 μB per atom, changes by −1.06% when squeezed and by +0.84% when stretched, so d ln m/d ln V is 0.47. The net moment changes by −0.048 and +0.035 μB per formula unit."]}, "run_times": {"this_property": ["r²SCAN relaxation in a fixed cell, 5 runs (9 atoms, 588 k-points, spin-polarised): from 16 s (1 step) to 60 s (4 steps) on 16 vCPUs, summing to 2.6 min."]}}